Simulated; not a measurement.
{"formula": "ScSn5", "space_group": "Cmmm", "property": "electric field gradients and quadrupole couplings", "method": {"name": "r²SCAN", "program": "dft", "known_error": "In our tests on 74 crystals, 83 quadrupole couplings of various elements lay typically 10% from the measured ones, and within 25% four times in five, though small ones can be far off."}, "notes": ["The gradients are for atoms at rest. Vzz is the tensor's principal value of largest size. A coupling is the size of eQVzz/h, for the isotope's tabulated quadrupole moment Q (Stone, IAEA, INDC(NDS)-0833, 2021). A site's number counts its element's sites in the structure's order.", "Spin–orbit coupling is left out, which can move the gradients at and beside Sn. In our tests it moved some heavy elements' by next to nothing, and Bi's in Bi₂Se₃ by over half.", "The remaining notes are on the crystal's structure and ground state.", "r²SCAN puts grey tin, the reference for Sn, about 0.1 eV per atom too far below white tin, the metal (against the real difference in Mehl et al., arXiv:2010.07168). So a metal's formation energy can be about 0.1 eV too high for each Sn atom, as our fit to measured intermetallics also finds, with a wide scatter. That changes its energy above the hull only where elemental Sn is a competing phase."], "caution": "Some of these results are doubtful; see the notes after them.", "values": {"sites": {"Sc": {"Vzz_1e21_V_per_m2": -0.7, "asymmetry": 0.18, "Vzz_axis": "along a", "isotope": "45Sc", "quadrupole_coupling_size_MHz": 3.72, "highest_NQR_line_MHz": 0.795}, "Sn1": {"Vzz_1e21_V_per_m2": 19.3, "asymmetry": 0.23}, "Sn2": {"Vzz_1e21_V_per_m2": 8.26, "asymmetry": 0.49}, "Sn3": {"Vzz_1e21_V_per_m2": -5.83, "asymmetry": 0.67}}}, "structure": {"cell": {"a": 4.325, "b": 15.777, "c": 4.504}, "sites": [["Sc", "2a", 0, 0, 0], ["Sn", "2c", 0.5, 0, 0.5], ["Sn", "4i", 0, 0.3486, 0], ["Sn", "4j", 0, 0.1644, 0.5]], "relaxed_in": "r²SCAN", "starting_structure": "a calculated one from the Alexandria database"}, "ground_state": {"method": "r²SCAN", "program": "dft", "energy_above_hull_meV_per_atom": 173, "magnetic_order": "none"}, "notes_on_the_results": {"notes": ["At Sn1, Sn2 and Sn3, a coarser mesh of k-points may change the gradient by up to a quarter, or by 0.04 × 10²¹ V/m² where it is small.", "The remaining notes are on the crystal's structure and ground state.", "Started from a learned potential's guess instead, DFT relaxes the crystal into another form, with space group Cmmm and 26.25 Å³ per atom, which is 9 meV per atom lower, and which the energy above the hull doesn't count."]}, "run_times": {"this_property": ["r²SCAN single point with electric field gradients (6 atoms, 2,688 k-points): 10 s on 16 vCPUs (AMD EPYC).", "r²SCAN single point with electric field gradients (6 atoms, 1,120 k-points): 41 s on 4 vCPUs (Intel Xeon).", "Together these used 5.4 vCPU-minutes."]}}